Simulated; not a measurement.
{"formula": "SrMoF5", "space_group": "C2/c", "property": "a calculation that gave no result", "of": {"calculation": "magnetocrystalline anisotropy", "settings": {"functional": "r2SCAN", "self-consistent": false}}, "method": {"name": "magnetocrystalline anisotropy, for the crystal as relaxed in r²SCAN+U (U = 2.7 eV on Mo)", "program": "dft"}, "notes": ["The remaining notes are on the crystal's structure and ground state.", "The gap in r²SCAN+U may be too narrow, but a U on Mo or W can also open a gap in a crystal that is really a metal.", "r²SCAN+U can choose the wrong magnetic order, or give one to a crystal that really has none."], "caution": "The crystal's structure or ground state is in some doubt; see the notes after the results.", "structure": {"cell": {"a": 9.641, "b": 6.959, "c": 8.064, "beta": 114.65}, "sites": [["Sr", "4e", 0, 0.4585, 0.25], ["Mo", "4a", 0, 0, 0], ["F", "4e", 0, 0.0852, 0.25], ["F", "8f", 0.0093, 0.2951, 0.9726], ["F", "8f", 0.231, 0.0209, 0.6187]], "relaxed_in": "r²SCAN+U (U = 2.7 eV on Mo)", "starting_structure": "a guess, made by putting other elements into a known structure and scaling its cell"}, "ground_state": {"method": "r²SCAN+U", "program": "dft", "energy_above_hull_meV_per_atom": 25, "magnetic_order": "antiferromagnetic"}, "notes_on_the_results": {"notes": ["The anisotropy is not settled, since second variation couldn't be solved, and self-consistent runs alone aren't made for an order of so low a symmetry. The finest k-mesh has 45 points, with a smearing of 0.05 eV.", "The remaining notes are on the crystal's structure and ground state.", "In rougher runs, whose k-points may differ, another magnetic order has nearly the lowest one's energy, and a gap in r²SCAN+U that is about 0.5 eV narrower."]}, "run_times": {"this_calculation": ["r²SCAN single point with force-theorem magnetic anisotropy, stopped by an error (14 atoms, 45 k-points, spin-polarised): 24 s on 16 vCPUs (AMD EPYC).", "r²SCAN single point (14 atoms, 45 k-points, spin-polarised): 11 s on 16 vCPUs (AMD EPYC).", "pymatgen, Ewald sums of magnetic dipoles: 2 s on 4 vCPUs (Intel Xeon).", "Together these used 9.5 vCPU-minutes."]}}